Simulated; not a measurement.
{"title": "On amorphous HfF₄, one Hf atom takes 2 OCH₃ in exchange for the surface's halide", "sort": "ligand exchange", "process": "A model of a step in thermal atomic layer etching. Materials and reagents are varied systematically, so this pair needn't be a known or workable etch.", "surface": "amorphous HfF₄. The reacting atom is one of the top Hf atoms, chosen for its low coordination. It starts with 6 F as neighbours, of which 2 F are terminal.", "notation": "Each energy is that of its equation's right side less the left, so it's negative where energy is released. What isn't in square brackets is a gas.", "series": [{"series": "On fluorides and fluorinated surfaces, a metal atom takes 2 OCH₃ in exchange for the surface's halide", "what_changes": "the surface", "here": "amorphous HfF₄"}, {"series": "On surfaces of HfF₄, a metal atom takes 2 OCH₃ in exchange for the surface's halide", "what_changes": "the face or the site", "here": "amorphous HfF₄"}, {"series": "On amorphous HfF₄, one Hf atom takes 2 of an anionic ligand in exchange for the surface's halide", "what_changes": "the ligand", "here": "OCH₃"}, {"series": "On amorphous HfF₄, one Hf atom takes one OCH₃ after another", "what_changes": "their number", "here": 2}], "method": {"slab": "The slab is the lowest of 16 melts that were quenched within about 25 ps by the learned potential PET-MAD with D3(BJ). Both its sides were relaxed in r²SCAN+rVV10 before its lowest atoms were held. For this record DFT relaxed all but the 41 held atoms of the slab's 105 (Hf₂₁F₈₄), in a periodic cell of 11.80 by 11.80 Å at 90° (1.39 nm²) that is 30 Å high.", "dft": "Plane-wave PAW DFT in our DFT code, with a cutoff of 570 eV (around which the plane waves fade out), the Γ point alone, Gaussian smearing of 0.02 eV and a dipole correction. Each gas is one molecule in a box, at the same cutoff. Structures were converged on r²SCAN+rVV10's own forces, to 0.03 eV/Å unless a doubt says otherwise, by our optimiser, in which a learned potential only chooses the next point. Each energy is then a single point with a search for lower electronic states, magnetic ones included. The values in HSE06-D3(BJ), rev-vdW-DF2, RPBE and ωB97M-V are such single points on r²SCAN+rVV10's structures, and not those methods' own minima or saddles. RPBE has no dispersion term, so can put a state that dispersion binds, as it does a large adsorbed molecule, far too high.", "search": "Each changed surface was searched with the potential PET-MAD-S 1.6, learned from r²SCAN without spin, with D3(BJ) added, in 144 to 480 relaxations from random starts, short hot dynamics, ligands placed anew and hops of anions. Only forms in which every ligand is whole and bonded to the reacting atom, and no other metal atom has moved by over 1.6 Å, were counted. Those counts include a deeper search, from new starts and with more moves of anions, for the surface with 2 OCH₃ on its Hf atom and 2 F fewer and the surface without its Hf atom and 4 F. Molecules' shapes and spins were searched with the learned potential OrbMol-v2. DFT relaxed the lowest one or few of each, and its own lowest is given. A lower form may exist."}, "known_errors": ["This sort missed our check against the temperatures at which chlorosilanes and TiCl₄ begin to etch fluoride powders, which tests only an order. Over 17 cases, the energy of an atom's whole removal from one flat face in r²SCAN+rVV10 put 28 of 38 like pairs (74%) in the measured order, where the mark was 75% and chance gives 50%. Those cases rest on seven slabs, and no other ligand or sort of surface was tested.", "A search with twice the effort and another seed led DFT to a form of one of the changed surfaces over 0.1 eV lower in 11 of 46 repeated cases (by up to 1.33 eV). Those repeats were made without any deeper search. On halides, slabs with 1.5 to 2.1 times the atoms changed 12 cases' energies by 0.076 eV on average (2.1% of their mean size), and by at most 0.22. VASP, on the same structures and where it found the same total moments, changed 26 cases' energies by 0.035 eV on average (1.3% of their mean size), and by at most 0.18. A finer k-mesh changed 24 cases' energies by 0.007 eV on average (0.2% of their mean size), and by at most 0.08.", "With two or more ligands on the atom, one search alone can miss a far lower form. ", "Molecules and crystals passed our check of the changes between like cases, against measured or tabulated enthalpies, which include the vibrations that these energies lack. r²SCAN+rVV10's mean errors, with their shares of the enthalpies' mean size, were 0.17 eV (5%) for 19 sublimations of halides, 0.10 eV (9%) for 13 gaseous dimers and adducts, 0.31 eV (33%) for 9 gas reactions that each exchange two to four F for Cl (half of it from InF₃ alone) and 0.33 eV (35%) for 4 reactions that form gaseous acetylacetonates. In the first two groups its values mostly lie above the enthalpies. On r²SCAN+rVV10's structures the four shares were 4, 8, 50 and 52% in HSE06-D3(BJ); 11, 10, 39 and 46% in rev-vdW-DF2; 43, 42, 41 and 53% in RPBE; 4, 5, 35 and 24% in ωB97M-V.", "Energies are electronic ones, extrapolated to no smearing, with no zero-point, thermal or entropy terms and no spin–orbit coupling. They hold for this slab and coverage, and the slab's size wasn't varied for this case.", "These are differences between minima. No barrier was calculated, nor any decomposition of the ligands, and each gas is the one written molecule, though some would condense or form larger ones."], "doubts": ["An amorphous surface has many unlike sites, and this is one site of one small model."], "values": [{"quantity": "energy to take up the last ligand from its acid", "definition": "[the surface with 1 OCH₃ on its Hf atom and 1 F fewer] + CH₃OH → [the surface with 2 OCH₃ on its Hf atom and 2 F fewer] + HF", "eV": {"r²SCAN+rVV10": 0.07, "HSE06-D3(BJ)": 0.07, "rev-vdW-DF2": 0.05, "RPBE": 0.41, "ωB97M-V": 0.05}, "agreement": "The 4 methods with dispersion agree on the sign, and span 0.02 eV. RPBE, without dispersion, has the same sign as r²SCAN+rVV10."}, {"quantity": "energy for the atom to leave with its ligands", "definition": "[the surface with 2 OCH₃ on its Hf atom and 2 F fewer] → [the surface without its Hf atom and 4 F] + HfF₂(OCH₃)₂", "eV": {"r²SCAN+rVV10": 3.71, "HSE06-D3(BJ)": 3.39, "rev-vdW-DF2": 2.92, "ωB97M-V": 3.75}}, {"quantity": "energy for the atom to leave as its plain halide", "definition": "[the starting surface] → [the surface without its Hf atom and 4 F] + HfF₄", "eV": {"r²SCAN+rVV10": 3.0, "HSE06-D3(BJ)": 2.72, "rev-vdW-DF2": 2.23, "ωB97M-V": 3.05}}, {"quantity": "energy of the whole removal from this site", "definition": "[the starting surface] + 2 CH₃OH → [the surface without its Hf atom and 4 F] + HfF₂(OCH₃)₂ + 2 HF", "eV": {"r²SCAN+rVV10": 3.8, "HSE06-D3(BJ)": 3.44, "rev-vdW-DF2": 2.98, "RPBE": 1.62, "ωB97M-V": 3.8}, "agreement": "The 4 methods with dispersion agree on the sign, and span 0.82 eV, or 22% of r²SCAN+rVV10's value. RPBE, without dispersion, has the same sign as r²SCAN+rVV10."}, {"quantity": "energy to take up the last ligand from another reagent", "definition": "[the surface with 1 OCH₃ on its Hf atom and 1 F fewer] + Si(CH₃)₃(OCH₃) → [the surface with 2 OCH₃ on its Hf atom and 2 F fewer] + SiF(CH₃)₃", "eV": {"r²SCAN+rVV10": -0.47, "HSE06-D3(BJ)": -0.43, "rev-vdW-DF2": -0.45, "RPBE": -0.2, "ωB97M-V": -0.47}, "agreement": "The 4 methods with dispersion agree on the sign, and span 0.04 eV, or 9% of r²SCAN+rVV10's value. RPBE, without dispersion, has the same sign as r²SCAN+rVV10."}, {"quantity": "energy of the whole removal from this site by that reagent", "definition": "[the starting surface] + 2 Si(CH₃)₃(OCH₃) → [the surface without its Hf atom and 4 F] + HfF₂(OCH₃)₂ + 2 SiF(CH₃)₃", "eV": {"r²SCAN+rVV10": 2.71, "HSE06-D3(BJ)": 2.42, "rev-vdW-DF2": 1.97, "ωB97M-V": 2.77}}], "states": {"about": "All of these are r²SCAN+rVV10's, unless a key names another method. An atom's number is its place in the cell, and a bonded neighbour is any atom within about 1.3 times the sum of the covalent radii. A slab's gap and edges are those of the whole thin slab at its k-points, surface states and underside included, so they aren't the material's own. Where a molecule has no bound empty level, its LUMO is a state of its box. The dipole is the whole cell's, and is positive where its positive end is on top. Numbers differ from state to state. Positions are those of the reacting atom, its ligands and their bonded neighbours, or of the atoms around a vacancy, with the vacuum along +z.", "each": [{"state": "the starting surface", "formula": "Hf₂₁F₈₄", "bonded_neighbours_Å": {"Hf101": "F58 1.88, F29 1.88, F81 2.06, F43 2.08, F40 2.08, F64 2.14"}, "bonds_that_tie_it_to_the_surface_Å": {"Hf101": [2.06, 2.08, 2.08, 2.14]}, "bader_charges_e": {"Hf101": 2.89}, "gap_eV": {"r²SCAN+rVV10": 6.51, "HSE06-D3(BJ)": 8.09}, "band_edges_from_the_vacuum_eV": {"r²SCAN+rVV10": {"highest_filled": -10.42, "lowest_empty": -3.9}, "HSE06-D3(BJ)": {"highest_filled": -11.54, "lowest_empty": -3.45}}, "dipole_e_Å": 0.31, "positions_Å": "F29 11.54 6.23 16.30; F40 10.16 8.56 15.70; F43 10.86 7.35 13.63; F58 8.60 5.91 16.45; F64 8.46 6.97 13.86; F81 10.44 4.86 14.20; Hf101 9.96 6.53 15.32"}, {"state": "the surface with 1 OCH₃ on its Hf atom and 1 F fewer", "formula": "Hf₂₁CH₃OF₈₃", "other_starts_relaxed_by_dft_lie_higher_by_eV": [0.0, 0.01, 0.1], "bonded_neighbours_Å": {"Hf100": "O105 1.87, F29 1.90, F80 2.09, F43 2.09, F40 2.10, F63 2.16"}, "bonds_that_tie_it_to_the_surface_Å": {"Hf100": [2.09, 2.09, 2.1, 2.16]}, "ligands'_bonds_to_metal_atoms_Å": ["OCH₃: O105–Hf100 1.87"], "rise_from_its_starting_place_Å": 0.02, "bader_charges_e": {"Hf100": 2.82, "O105": -1.21, "sum over the ligands": -0.54}, "gap_eV": {"r²SCAN+rVV10": 4.69, "HSE06-D3(BJ)": 5.97}, "dipole_e_Å": 0.59}, {"state": "the surface with 2 OCH₃ on its Hf atom and 2 F fewer", "formula": "Hf₂₁C₂H₆O₂F₈₂", "other_starts_relaxed_by_dft_lie_higher_by_eV": [0.0, 0.18, 0.18], "bonded_neighbours_Å": {"Hf99": "O109 1.87, O104 2.12, F29 1.90, F79 2.11, F42 2.12, F62 2.15"}, "bonds_that_tie_it_to_the_surface_Å": {"Hf99": [2.11, 2.12, 2.15]}, "ligands'_bonds_to_metal_atoms_Å": ["OCH₃: O104–Hf88 2.12, O104–Hf99 2.12", "OCH₃: O109–Hf99 1.87"], "rise_from_its_starting_place_Å": 0.06, "bader_charges_e": {"Hf99": 2.79, "O104": -1.24, "O109": -1.21, "sum over the ligands": -1.18}, "gap_eV": {"r²SCAN+rVV10": 4.88, "HSE06-D3(BJ)": 6.17}, "band_edges_from_the_vacuum_eV": {"r²SCAN+rVV10": {"highest_filled": -7.97, "lowest_empty": -3.09}, "HSE06-D3(BJ)": {"highest_filled": -8.79, "lowest_empty": -2.62}}, "dipole_e_Å": 0.88, "positions_Å": "F29 11.56 6.17 16.26; F42 10.90 7.65 13.82; F62 8.50 6.95 13.81; F79 10.40 4.92 14.15; Hf88 11.39 9.93 14.85; Hf99 9.93 6.58 15.37; O104 10.10 8.63 15.91; C105 9.53 9.13 17.14; H106 9.42 10.22 17.08; H107 8.54 8.70 17.28; H108 10.19 8.89 17.97; O109 8.60 6.06 16.58; C110 7.45 5.83 17.37; H111 7.75 5.75 18.42; H112 6.74 6.65 17.24; H113 6.98 4.90 17.06"}, {"state": "CH₃OH", "formula": "CH₄O", "bonded_neighbours_Å": {"H1": "O2 0.96"}, "bader_charges_e": {"H1": 0.56, "O2": -1.11}}, {"state": "HF", "formula": "HF", "bonded_neighbours_Å": {"H1": "F2 0.92"}, "bader_charges_e": {"H1": 0.72, "F2": -0.72}}, {"state": "the surface without its Hf atom and 4 F", "formula": "Hf₂₀F₈₀", "other_starts_relaxed_by_dft_lie_higher_by_eV": [0.06, 0.06, 0.12, 0.28], "bonded_neighbours_Å": {"F39": "Hf86 2.06, Hf93 2.19", "F60": "Hf91 1.89", "Hf86": "F40 1.87, F39 2.06, F75 2.07, F38 2.09, F29 2.10, F41 2.11, F4 2.19", "Hf85": "F17 2.03, F23 2.03, F69 2.04, F49 2.05, F10 2.07, F77 2.08, F63 2.14", "Hf91": "F60 1.89, F30 1.95, F72 2.06, F28 2.10, F66 2.12, F59 2.15, F26 2.18", "F54": "Hf88 1.89", "F77": "Hf85 2.08, Hf99 2.17", "Hf88": "F34 1.89, F54 1.89, F79 2.11, F19 2.13, F64 2.19, F72 2.19, F8 2.30"}, "gap_eV": {"r²SCAN+rVV10": 6.17, "HSE06-D3(BJ)": 7.77}, "dipole_e_Å": 0.2, "positions_Å": "F39 10.83 -3.71 14.05; F54 17.35 -6.09 15.37; F60 8.37 -4.95 13.74; F77 12.93 -8.37 13.70; Hf85 11.38 -7.84 12.42; Hf86 11.46 -1.85 14.67; Hf88 15.67 -5.58 14.66; Hf91 7.07 -4.49 12.45"}, {"state": "HfF₂(OCH₃)₂", "formula": "HfC₂H₆O₂F₂", "bonded_neighbours_Å": {"Hf1": "O9 1.90, O4 1.90, F2 1.91, F3 1.91"}, "bader_charges_e": {"Hf1": 2.7, "F2": -0.72, "F3": -0.72, "O4": -1.26, "O9": -1.26}, "homo_lumo_gap_eV": {"r²SCAN+rVV10": 6.67, "HSE06-D3(BJ)": 7.27}, "positions_Å": "Hf1 8.11 7.62 9.37; F2 9.79 6.82 8.96; F3 6.79 6.25 9.57; O4 8.26 8.58 10.99; C5 8.32 9.40 12.13; H6 8.02 10.42 11.88; H7 7.65 9.02 12.90; H8 9.34 9.42 12.52; O9 7.60 8.76 7.94; C10 7.24 9.71 6.98; H11 7.88 9.62 6.10; H12 6.20 9.55 6.67; H13 7.33 10.72 7.38"}, {"state": "HfF₄", "formula": "HfF₄", "bonded_neighbours_Å": {"Hf1": "F5 1.89, F2 1.89, F4 1.89, F3 1.89"}, "bader_charges_e": {"Hf1": 2.78, "F5": -0.69}}, {"state": "Si(CH₃)₃(OCH₃)", "formula": "SiC₄H₁₂O", "bonded_neighbours_Å": {"Si1": "O14 1.65, C6 1.86, C10 1.87, C2 1.87"}, "bader_charges_e": {"Si1": 3.05, "C10": -0.73, "O14": -1.42}}, {"state": "SiF(CH₃)₃", "formula": "SiC₃H₉F", "bonded_neighbours_Å": {"Si1": "F2 1.61, C11 1.86, C3 1.86, C7 1.86"}, "bader_charges_e": {"Si1": 3.06, "F2": -0.88, "C11": -0.75}}]}, "run_times": ["r²SCAN+rVV10 relaxation in our DFT code, with the learned potential PET-MAD choosing the steps, 19 runs (100 to 113 atoms): 50 to 320 s each on 16 vCPUs (AMD EPYC, Intel Xeon).", "r²SCAN+rVV10 single point in our DFT code, with a search for lower electronic states, 19 runs (100 to 113 atoms): 89 to 973 s each on 16 vCPUs (AMD EPYC, Intel Xeon, Intel Xeon 6975P-C).", "search for low forms with the learned potential PET-MAD and D3(BJ), 7 runs (100 to 113 atoms): 1,126 to 3,853 s each on 16 vCPUs (AMD EPYC, Intel Xeon).", "search for low forms with the learned potential PET-MAD and D3(BJ) (105 atoms): 1,984 s on 32 vCPUs (AMD EPYC).", "rev-vdW-DF2 single point in our DFT code, with a search for lower electronic states, 5 runs (100 to 113 atoms): 50 to 147 s each on 16 vCPUs (AMD EPYC, AMD EPYC 9755, Intel Xeon 6975P-C).", "RPBE single point in our DFT code, with a search for lower electronic states, 5 runs (100 to 113 atoms): 32 to 173 s each on 16 vCPUs (AMD EPYC, AMD EPYC 9755, Intel Xeon).", "HSE06-D3(BJ) single point in our DFT code, with a search for lower electronic states (105 atoms): 20 s on one H200.", "ωB97M-V single point in our DFT code, with a search for lower electronic states (105 atoms): 47 s on one H200.", "HSE06-D3(BJ) single point in our DFT code, with a search for lower electronic states, 2 runs (109 to 113 atoms): 22 to 29 s each on one H100.", "ωB97M-V single point in our DFT code, with a search for lower electronic states, 2 runs (109 to 113 atoms): 54 s each on one H100.", "search for a molecule's low forms with the learned potential OrbMol-v2, 6 runs (2 to 18 atoms): 9 to 34 s each on 8 vCPUs (AMD EPYC, Intel Xeon).", "r²SCAN+rVV10 relaxation of a molecule in our DFT code, with the learned potential OrbMol-v2 choosing the steps, 6 runs (2 to 18 atoms): 12 to 45 s each on 16 vCPUs (AMD EPYC).", "r²SCAN+rVV10 single point of a molecule in our DFT code, with a search for lower electronic states, 6 runs (2 to 18 atoms): 32 to 104 s each on 8 vCPUs (AMD EPYC).", "rev-vdW-DF2 single point of a molecule in our DFT code, with a search for lower electronic states, 6 runs (2 to 18 atoms): 18 to 39 s each on 8 vCPUs (AMD EPYC).", "RPBE single point of a molecule in our DFT code, with a search for lower electronic states, 6 runs (2 to 18 atoms): 9 to 25 s each on 8 vCPUs (AMD EPYC).", "HSE06-D3(BJ) single point of a molecule in our DFT code, with a search for lower electronic states, 3 runs (2 to 14 atoms): 19 to 38 s each on 8 vCPUs (AMD EPYC).", "ωB97M-V single point of a molecule in our DFT code, with a search for lower electronic states, 2 runs (2 to 6 atoms): 66 to 80 s each on 8 vCPUs (AMD EPYC).", "HSE06-D3(BJ) single point in our DFT code, with a search for lower electronic states, 2 runs (100 atoms): 699 to 877 s each on 16 vCPUs (Intel Xeon).", "ωB97M-V single point in our DFT code, with a search for lower electronic states, 2 runs (100 atoms): 3,264 to 3,282 s each on 16 vCPUs (Intel Xeon).", "HSE06-D3(BJ) single point of a molecule in our DFT code, with a search for lower electronic states, 3 runs (5 to 18 atoms): 10 to 11 s each on one H200.", "ωB97M-V single point of a molecule in our DFT code, with a search for lower electronic states, 3 runs (13 to 18 atoms): 18 to 20 s each on one H200.", "ωB97M-V single point of a molecule in our DFT code, with a search for lower electronic states (5 atoms): 17 s on one H100.", "a run of our DFT code that needed more memory (14 atoms): 55 s on 8 vCPUs (AMD EPYC)."]}